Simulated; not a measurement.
{"formula": "BaB6", "space_group": "Pm-3m", "property": "shifts of the vibrations at Γ with pressure", "method": {"name": "harmonic modes at Γ, from force constants by perturbation theory in r²SCAN, in cells with 2% less and more volume, with the shape and atoms relaxed", "program": "Our DFT code, with our own scripts for the modes and their slopes", "known_error": "In our only test on a metal, Sb, the slope was nearly twice the measured one, while in 14 insulators without moments, half of 62 measured slopes, all under 10 cm⁻¹ per GPa, were met within 0.4."}, "notes": ["A Grüneisen parameter is −d ln ν/d ln V, and a slope is that times the frequency over the bulk modulus, both at zero pressure and 0 K.", "In our tests on 20 non-magnetic metals in r²SCAN, 1.5 times the k-points along each axis changed the highest line's Grüneisen parameter by 3% or less in 18, and by 10 and 14% in the other two.", "In our tests, two codes' Grüneisen parameters differed by up to 0.15 for lines above 170 cm⁻¹, and mostly by up to 0.4 for those from 90 to 150, and none under 90 was compared.", "The k-points can move a metal's low modes far: in our tests a denser mesh raised one by half in one metal, and made a large imaginary one real in another."], "caution": "Some of these results are doubtful; see the notes after them.", "values": {"highest_mode_slope_cm-1_per_GPa": 10.9, "highest_mode_gruneisen_parameter": 1.47, "least_gruneisen_parameter_of_modes_from_50_cm-1": 0.21, "modes": [{"frequency_cm-1": 189, "symmetry": "T1u", "allowed_in": "infrared", "gruneisen_parameter": 1.91, "slope_cm-1_per_GPa": 2.4, "kinetic_energy_and_motion": "B 68%, Ba 32%"}, {"frequency_cm-1": 460, "symmetry": "T2u", "allowed_in": "neither Raman nor infrared", "gruneisen_parameter": 1.13, "slope_cm-1_per_GPa": 3.5, "kinetic_energy_and_motion": "B 100%"}, {"frequency_cm-1": 634, "symmetry": "T1g", "allowed_in": "neither Raman nor infrared", "gruneisen_parameter": 0.21, "slope_cm-1_per_GPa": 0.9, "kinetic_energy_and_motion": "B 100%"}, {"frequency_cm-1": 769, "symmetry": "T2g", "allowed_in": "Raman", "gruneisen_parameter": 0.84, "slope_cm-1_per_GPa": 4.3, "kinetic_energy_and_motion": "B 100%; stretches B–B"}, {"frequency_cm-1": 853, "symmetry": "T1u", "allowed_in": "infrared", "gruneisen_parameter": 0.89, "slope_cm-1_per_GPa": 5.0, "kinetic_energy_and_motion": "B 100%; stretches B–B"}, {"frequency_cm-1": 996, "symmetry": "Eg", "allowed_in": "Raman", "gruneisen_parameter": 1.34, "slope_cm-1_per_GPa": 8.9, "kinetic_energy_and_motion": "B 100%; stretches B–B"}, {"frequency_cm-1": 1116, "symmetry": "A1g", "allowed_in": "Raman", "gruneisen_parameter": 1.47, "slope_cm-1_per_GPa": 10.9, "kinetic_energy_and_motion": "B 100%; stretches B–B"}], "bulk_modulus_GPa": 150}, "structure": {"cell": {"a": 4.268}, "sites": [["Ba", "1a", 0, 0, 0], ["B", "6f", 0.2058, 0.5, 0.5]], "relaxed_in": "r²SCAN", "starting_structure": "a measured one from the Crystallography Open Database"}, "ground_state": {"method": "r²SCAN", "program": "our DFT code", "energy_above_hull_meV_per_atom": 0, "magnetic_order": "none"}, "repeats": [{"of": "the vibrations' shifts with pressure", "report": ["The three cells' force constants were calculated again, by displacements in VASP with r²SCAN, which gives a Grüneisen parameter of 0.23 at 634 cm⁻¹ and 1.34 at 1118 cm⁻¹. The strained cells and the bulk modulus are the first calculation's, and weren't repeated. The k-mesh is finer than the first calculation's, so a difference may come from the mesh as well as from the program."]}], "notes_on_the_results": {"notes": ["If it's really a metal, free electrons largely hide the infrared lines.", "A separate calculation of its harmonic spectrum, by frozen waves, found no imaginary mode at its own wavevectors.", "The remaining notes are on the crystal's structure and ground state.", "The ground state's bands, in r²SCAN, touch or overlap only slightly, and that functional can close a real gap."]}, "run_times": {"this_property": ["Our DFT code, r²SCAN relaxation in a fixed cell (7 atoms, 500 k-points, 3 steps): 4 s on 16 vCPUs (AMD EPYC).", "Our DFT code, r²SCAN relaxation in a fixed cell, 2 runs (7 atoms, 500 k-points, 3 steps): 7 to 8 s each on 4 vCPUs (AMD EPYC).", "Our DFT code, r²SCAN DFPT Γ-point phonons with their ground state, 3 runs (7 atoms, 1,024 k-points): 26 to 41 s each on 16 vCPUs (AMD EPYC), summing to 94 s.", "Together these used 27 vCPU-minutes."]}}